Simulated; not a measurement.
{"formula": "CsK3U2Te6", "space_group": "C2/m", "property": "electric field gradients and quadrupole couplings", "method": {"name": "r²SCAN+rVV10", "program": "dft", "known_error": "These runs use the DFT code's usual PAW data, as the ground state did."}, "notes": ["The gradients are for atoms at rest. Vzz is the tensor's principal value of largest size. A coupling is the size of eQVzz/h, for the isotope's tabulated quadrupole moment Q (Stone, IAEA, INDC(NDS)-0833, 2021). A site's number counts its element's sites in the structure's order.", "Spin–orbit coupling is left out, which can move the gradients at and beside U and Te. In our tests it moved some heavy elements' by next to nothing, and Bi's in Bi₂Se₃ by over half.", "The gradients are those of the magnetic state, whose order, uneven filling of the orbitals or slight distortion can give a site a gradient or an asymmetry that the structure's symmetry forbids. Where it makes a site's atoms differ, the largest is given. An NQR line leaves out the hyperfine field of that order, which would split it.", "The remaining notes are on the crystal's structure and ground state.", "A partly filled 5f shell has several states in r²SCAN, and a calculation can end in one that is up to 0.1 eV per atom above the lowest, with another gap and another ranking of the magnetic orders. In our tests, r²SCAN's volumes for metals with moments on uranium ran from 4% too small to 7% too large.", "DFT can miss strong correlation in the 5f bands of uranium, so the real states at the Fermi level may be quite different.", "r²SCAN+rVV10 can give a metal moments that are too large, or that the real one lacks, and can choose the wrong order."], "caution": "Some of these results are doubtful; see the notes after them.", "values": {"sites": {"Cs": {"Vzz_1e21_V_per_m2": -8.24, "asymmetry": 0.5, "isotope": "133Cs", "quadrupole_coupling_size_MHz": 0.683, "highest_NQR_line_MHz": 0.143}, "K1": {"Vzz_1e21_V_per_m2": 0.98, "asymmetry": 0.82, "Vzz_axis": "at 78° to its shortest bond (to Te)", "isotope": "39K", "quadrupole_coupling_size_MHz": 1.43, "highest_NQR_line_MHz": 0.788}, "K2": {"Vzz_1e21_V_per_m2": -1.49, "asymmetry": 0.95, "Vzz_axis": "at 40° to its shortest bond (to Te)", "isotope": "39K", "quadrupole_coupling_size_MHz": 2.18, "highest_NQR_line_MHz": 1.24}, "U": {"Vzz_1e21_V_per_m2": null}, "Te1": {"Vzz_1e21_V_per_m2": -7.09, "asymmetry": 0.66}, "Te2": {"Vzz_1e21_V_per_m2": 5.69, "asymmetry": 0.47}}}, "structure": {"cell": {"a": 7.981, "b": 14.05, "c": 8.882, "beta": 109.34}, "sites": [["Cs", "2a", 0, 0, 0], ["K", "2d", 0, 0.5, 0.5], ["K", "4g", 0, 0.3439, 0], ["U", "4h", 0, 0.1663, 0.5], ["Te", "4i", 0.2146, 0, 0.7032], ["Te", "8j", 0.2417, 0.1872, 0.2903]], "relaxed_in": "r²SCAN+rVV10", "starting_structure": "a calculated one, made by putting other elements into a structure from the Materials Project or the Crystallography Open Database and relaxing it with the learned potential PET-OMat"}, "ground_state": {"method": "r²SCAN+rVV10", "program": "dft", "energy_above_hull_meV_per_atom": 9, "magnetic_order": "ferromagnetic", "kind_of_order_is_decided_in_this_method": false}, "notes_on_the_results": {"notes": ["In 10²¹ V/m², Vzz comes out as −6.77 (asymmetry 0.23) at U. That isn't given as a value, since the f shell may be partly filled, and this calculation can't be relied on for which of its orbitals are filled.", "At Cs, Te1 and Te2, a coarser mesh of k-points may change the gradient by up to a quarter, or by 0.04 × 10²¹ V/m² where it is small.", "Where the asymmetry is near 1, Vzz's sign and axis say little.", "The remaining notes are on the crystal's structure and ground state.", "The ground state's moments on uranium are the spins alone, without the orbital moments that spin–orbit coupling brings. The real moments on uranium, and their order, may be quite different, and in many such metals they vanish.", "The magnetic order is undecided, since an order that lay near or below parallel spins in rougher runs has no final run on this structure.", "The gap depends on the magnetic order: on the k-points of the final runs in r²SCAN+rVV10, an order with opposed spins at +13.5 meV per U has a gap of about 0.4 eV, where the given order has none.", "The ground state's bands, in r²SCAN+rVV10, touch or overlap only slightly, and that functional can close a real gap.", "We don't give the band gap with spin–orbit coupling, which is in doubt."]}, "run_times": {"this_property": ["r²SCAN+rVV10 single point with electric field gradients (24 atoms, 224 k-points, spin-polarised): 2.8 min on 60 vCPUs (Intel Xeon).", "r²SCAN+rVV10 single point with electric field gradients on a coarser k-mesh as a check (24 atoms, 120 k-points, spin-polarised): 16 min on 16 vCPUs (Intel Xeon).", "Together these used 6.9 vCPU-hours."]}}